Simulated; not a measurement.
{"formula": "NiV2O6", "space_group": "P-1", "property": "electric field gradients and quadrupole couplings", "method": {"name": "r²SCAN+U (U = 2.4 eV on Ni and 1 eV on V)", "program": "our DFT code", "known_error": "In our tests on 74 crystals, none a known magnet or with a U, 83 quadrupole couplings lay typically 10% from the measured ones, but small ones can be far off, and in four salts with nearly degenerate d orbitals Fe's Mössbauer splittings were mostly 1.6 to 3 times too large."}, "notes": ["The gradients are for atoms at rest. Vzz is the tensor's principal value of largest size. A coupling is the size of eQVzz/h, for the isotope's tabulated quadrupole moment Q (Stone, IAEA, INDC(NDS)-0833, 2021). A site's number counts its element's sites in the structure's order.", "The gradients are those of the magnetic state, whose order, uneven filling of the orbitals or slight distortion can give a site a gradient or an asymmetry that the structure's symmetry forbids. Where it makes a site's atoms differ, the largest is given. An NQR line leaves out the hyperfine field of that order, which would split it.", "The remaining notes are on the crystal's structure and ground state.", "In our tests on oxides of divalent Mn or Ni, the gap in r²SCAN with a U was mostly too narrow, by up to 1.8 eV.", "r²SCAN+U can choose the wrong magnetic order, or give one to a crystal that really has none."], "caution": "Some of these results are doubtful; see the notes after them.", "structure": {"cell": {"a": 4.793, "b": 7.142, "c": 8.793, "alpha": 102.13, "beta": 90.19, "gamma": 94.42}, "sites": [["Ni", "1a", 0, 0, 0], ["Ni", "2i", 0.0082, 0.0132, 0.6671], ["V", "2i", 0.1176, 0.5828, 0.7632], ["V", "2i", 0.4527, 0.7151, 0.107], ["V", "2i", 0.4545, 0.7145, 0.4688], ["O", "2i", 0.1109, 0.8236, 0.8013], ["O", "2i", 0.1699, 0.8476, 0.1402], ["O", "2i", 0.1691, 0.8458, 0.4807], ["O", "2i", 0.2079, 0.5252, 0.2541], ["O", "2i", 0.2948, 0.5237, 0.5852], ["O", "2i", 0.2946, 0.526, 0.9225], ["O", "2i", 0.3442, 0.1662, 0.3914], ["O", "2i", 0.3458, 0.1648, 0.9912], ["O", "2i", 0.3655, 0.2114, 0.7002]], "relaxed_in": "r²SCAN+U (U = 2.4 eV on Ni and 1 eV on V)", "starting_structure": "a measured one from the Crystallography Open Database"}, "values": {"sites": {"Ni1": {"Vzz_1e21_V_per_m2": 1.44, "asymmetry": 0.18, "isotope": "61Ni", "quadrupole_coupling_size_MHz": 5.65, "highest_NQR_line_MHz": 2.84}, "Ni2": {"Vzz_1e21_V_per_m2": -2.56, "asymmetry": 0.59, "isotope": "61Ni", "quadrupole_coupling_size_MHz": 10.0, "highest_NQR_line_MHz": 5.29}, "V1": {"Vzz_1e21_V_per_m2": -4.4, "asymmetry": 0.33, "Vzz_axis": "towards a neighbouring O", "isotope": "51V", "quadrupole_coupling_size_MHz": 5.54, "highest_NQR_line_MHz": 1.17}, "V2": {"Vzz_1e21_V_per_m2": -3.51, "asymmetry": 0.36, "Vzz_axis": "at 45° to its shortest bond (to O)", "isotope": "51V", "quadrupole_coupling_size_MHz": 4.41, "highest_NQR_line_MHz": 0.933}, "V3": {"Vzz_1e21_V_per_m2": -3.59, "asymmetry": 0.3, "Vzz_axis": "at 47° to its shortest bond (to O)", "isotope": "51V", "quadrupole_coupling_size_MHz": 4.52, "highest_NQR_line_MHz": 0.959}, "O1": {"Vzz_1e21_V_per_m2": -4.91, "asymmetry": 0.36, "isotope": "17O", "quadrupole_coupling_size_MHz": 3.04, "highest_NQR_line_MHz": 0.89}, "O2": {"Vzz_1e21_V_per_m2": -4.94, "asymmetry": 0.34, "isotope": "17O", "quadrupole_coupling_size_MHz": 3.05, "highest_NQR_line_MHz": 0.896}, "O3": {"Vzz_1e21_V_per_m2": -4.72, "asymmetry": 0.42, "isotope": "17O", "quadrupole_coupling_size_MHz": 2.92, "highest_NQR_line_MHz": 0.848}, "O4": {"Vzz_1e21_V_per_m2": -3.32, "asymmetry": 0.9, "isotope": "17O", "quadrupole_coupling_size_MHz": 2.05, "highest_NQR_line_MHz": 0.553}, "O5": {"Vzz_1e21_V_per_m2": -4.94, "asymmetry": 0.55, "isotope": "17O", "quadrupole_coupling_size_MHz": 3.06, "highest_NQR_line_MHz": 0.87}, "O6": {"Vzz_1e21_V_per_m2": -4.95, "asymmetry": 0.55, "isotope": "17O", "quadrupole_coupling_size_MHz": 3.06, "highest_NQR_line_MHz": 0.874}, "O7": {"Vzz_1e21_V_per_m2": 2.48, "asymmetry": 0.95, "isotope": "17O", "quadrupole_coupling_size_MHz": 1.53, "highest_NQR_line_MHz": 0.409}, "O8": {"Vzz_1e21_V_per_m2": -2.61, "asymmetry": 0.97, "isotope": "17O", "quadrupole_coupling_size_MHz": 1.62, "highest_NQR_line_MHz": 0.429}, "O9": {"Vzz_1e21_V_per_m2": -4.16, "asymmetry": 0.31, "isotope": "17O", "quadrupole_coupling_size_MHz": 2.57, "highest_NQR_line_MHz": 0.758}}}, "ground_state": {"method": "r²SCAN+U", "program": "our DFT code", "energy_above_hull_meV_per_atom": 0, "magnetic_order": "ferromagnetic", "kind_of_order_is_decided_in_this_method": false}, "notes_on_the_results": {"notes": ["By Löwdin's projections, V1's d orbitals hold 3.18 electrons, and dxy + dx²−y² − (dxz + dyz)/2 − dz² is −0.17, with z along the axis of Vzz; V2's d orbitals hold 3.18 electrons, and dxy + dx²−y² − (dxz + dyz)/2 − dz² is −0.15, with z along the axis of Vzz; V3's d orbitals hold 3.18 electrons, and dxy + dx²−y² − (dxz + dyz)/2 − dz² is −0.14, with z along the axis of Vzz. These counts move charge from anions to cations, so they compare only between sites with like neighbours, and to about 0.03 electron. A positive imbalance makes Vzz more positive, but uneven p orbitals, which aren't counted, often outweigh it.", "The gradient at Ni1 and Ni2 is less sure than the known error says. In our repeats of gradients over 0.3 × 10²¹ V/m² that passed our other checks, our DFT code's and VASP's sizes differed by over a quarter at 17 of 48 sites of Ni and 12 of 44 of Ir, against 4% of all others.", "Where the asymmetry is near 1, Vzz's sign and axis say little.", "The remaining notes are on the crystal's structure and ground state.", "The magnetic order is undecided, since the lowest states are too close to rank with confidence.", "The gap depends on the order: in r²SCAN+U and on the same k-points, another state, with opposed spins and no net moment, has a gap that is 0.09 eV wider."]}, "run_times": {"this_property": ["Our DFT code, r²SCAN+U single point with electric field gradients (27 atoms, 168 k-points, spin-polarised): 1.8 min on 16 vCPUs (Intel Xeon).", "Our DFT code, r²SCAN+U single point (27 atoms, 168 k-points, spin-polarised): 2.5 min on 16 vCPUs (Intel Xeon).", "Together these used 70 vCPU-minutes."]}}